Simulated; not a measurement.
{"formula": "Ag3CrS4", "space_group": "I-42m", "property": "magnetic moments under pressure", "method": {"name": "r²SCAN, from cells of slightly less and more volume with the shape and atoms relaxed, at 0 K", "program": "dft", "known_error": "In our tests of r²SCAN on three strongly magnetic metals, the net moment's fall with pressure was within 12% of the measured one in two of them, but three times too small in YFe₂, and in 29 crystals whose d ln m/d ln V was 1 or more, another meta-GGA found no magnetic order in half, and typically differed by a factor of two in the rest."}, "notes": ["The remaining notes are on the crystal's structure and ground state.", "Without a U, r²SCAN can turn an insulating sulfide or selenide with moments into a metal, as r²SCAN did GaV₄S₈ in our tests, though most such metals had no gap in HSE06 either.", "r²SCAN can give a metal moments that are too large, or that the real one lacks, and can choose the wrong order."], "structure": {"cell": {"a": 5.647, "c": 10.927}, "sites": [["Ag", "2a", 0, 0, 0], ["Ag", "4d", 0, 0.5, 0.25], ["Cr", "2b", 0, 0, 0.5], ["S", "8i", 0.2219, 0.2219, 0.3883]], "relaxed_in": "r²SCAN", "starting_structure": "a calculated one from the Alexandria database"}, "values": {"log_moment_slope_with_log_volume": 1.22, "hydrostatic_bulk_modulus_GPa": 63.1}, "ground_state": {"method": "r²SCAN", "program": "dft", "energy_above_hull_meV_per_atom": 120, "magnetic_order": "ferromagnetic"}, "notes_on_the_results": {"notes": ["With 2% less and more volume (steps of 0.02 in ln V), and the shape and atoms relaxed, in the same magnetic order, the pressure changes by +1.32 and −1.20 GPa, which is a bulk modulus of 63.1 GPa. Each 1% of volume changes a by 0.28% and c by 0.44%.", "The integral of the spin density's size, which is 0.31 μB per atom, changes by −2.43% when squeezed and by +2.45% when stretched, so d ln m/d ln V is 1.22. The net moment doesn't change."]}, "run_times": {"this_property": ["r²SCAN relaxation in a fixed cell, 5 runs (8 atoms, 600 k-points, spin-polarised): from 14 s (1 step) to 24 s (3 steps) on 16 vCPUs (AMD EPYC), summing to 95 s."]}}